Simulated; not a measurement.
{"formula": "RbLiPaS3", "space_group": "Cmcm", "property": "refractive index and optical absorption", "method": {"name": "r²SCAN+rVV10 by independent particles, moved to HSE06's gap, without excitons, local fields, phonons or spin–orbit coupling", "program": "dft", "known_error": "We have no test on magnets, and in our tests on 54 other crystals with direct gaps over 1.2 eV, it missed the refractive index measured below the gap by 3% on average."}, "notes": ["Spin–orbit coupling, which is left out, splits a partly filled f shell, and may change the gap and this spectrum markedly.", "The onsets share the error of HSE06's gap. We have no test on such magnets, and in our tests on four magnetic dioxides of actinides HSE06 missed the measured gap by 0.3 eV on average.", "The remaining notes are on the crystal's structure and ground state.", "Few compounds of Pa have been made, so a missing competing phase is likelier than usual.", "A partly filled 5f shell has several states in r²SCAN, and a calculation can end in one that is up to 0.1 eV per atom above the lowest, with another gap and another ranking of the magnetic orders.", "r²SCAN puts the filled 5f levels of protactinium too high and the empty ones too low, so the real gap may be much wider than r²SCAN's.", "With spin–orbit coupling a gap in r²SCAN+rVV10 is usually too narrow, so it needn't be nearer the real one than the gap without.", "r²SCAN+rVV10 can choose the wrong magnetic order, or give one to a crystal that really has none."], "caution": "Some of these results are doubtful; see the notes after them.", "values": {"refractive_index_at_long_wavelengths": 2.1, "electronic_permittivity": 4.4, "refractive_index_at_589_nm": 2.19, "refractive_index_at_589_nm_by_polarisation": {"along a": 2.28, "along b": 2.07, "along c": 2.21}, "birefringence_at_long_wavelengths": 0.17, "birefringence_at_589_nm": 0.207, "abbe_number": null, "onset_of_direct_absorption_at_1_per_μm_eV": 2.37, "onset_above_band_gap_eV": 0.03, "onset_of_direct_absorption_at_10_per_μm_eV": 4.94, "direct_absorption_at_589_nm_per_μm": 0, "efficiency_of_an_ideal_solar_cell_0.5_μm_thick_by_direct_absorption_percent": 11.9}, "structure": {"cell": {"a": 4.128, "b": 14.064, "c": 10.629}, "sites": [["Rb", "4c", 0, 0.2607, 0.25], ["Li", "4c", 0, 0.5392, 0.25], ["Pa", "4a", 0, 0, 0], ["S", "4c", 0, 0.9486, 0.25], ["S", "8f", 0, 0.3778, 0.5534]], "relaxed_in": "r²SCAN+rVV10", "starting_structure": "a calculated one from the Open Quantum Materials Database"}, "ground_state": {"method": "r²SCAN+rVV10", "program": "dft", "energy_above_hull_meV_per_atom": 0, "magnetic_order": "antiferromagnetic"}, "notes_on_the_results": {"notes": ["Every transition is moved up by 1.53 eV, which makes the least direct gap 2.36 eV, as in HSE06. That is also its band gap, to within 0.02 eV.", "The transition across r²SCAN+rVV10's least direct gap is forbidden or nearly so: its Kane energy 2|p|²/m is under 0.01 eV. No transition at that point up to 3.0 eV higher has a mean Kane energy of 1 eV.", "Some polarisation reaches 1 per μm at 2.36 eV, and at 2.62 eV all of them do, a spread of 0.27 eV. By axis, it is first reached at 2.38 eV along a, 2.62 eV along b and 2.36 eV along c. In between, the strongest absorption falls back to 0.85 per μm, at 2.55 eV.", "Up to 9 eV, the mean ε₂, smoothed by 0.1 eV, has peaks of 0.50 at 2.8 eV, 0.28 at 3.7 eV, 6.8 at 5.6 eV and 5.7 at 7.2 eV.", "The mean index rises by 0.0993 from 656 to 486 nm, for an Abbe number of 12.0, which doesn't count, since the crystal absorbs at or near those wavelengths.", "Sunlight (AM1.5G) offers 8.3 mA/cm² above the band gap of 2.34 eV, of which a film 500 nm thick on a mirror, with no reflection at its front, absorbs 6.3. With only the radiative loss of a perfect absorber with that gap, a film's efficiency would be 11.9%. That is as uncertain as the absorption near the edge.", "The shift exceeds the gap that it corrects, so the strength of the absorption near the edge is uncertain. Where that absorption is strong, the index is uncertain too, even at long wavelengths. In a magnet one shift for all transitions is crude, and those within an ion's own shell, which colour many such crystals, are missing. With Pa, spin–orbit coupling could lower the edge by anything from almost nothing to about 1.2 eV, and no value from this spectrum is corrected for that. If p, d or f levels of Pa form a band edge, spin–orbit coupling mixes them, which can brighten a weak or forbidden transition, though not one that parity forbids, and can shrink the spread between polarisations. r²SCAN+rVV10 misplaces the f levels of Pa, so the transitions from or to them are unreliable.", "The remaining notes are on the crystal's structure and ground state.", "The ground state's moments on protactinium are the spins alone, without the orbital moments that spin–orbit coupling brings. The real moments on protactinium, and their order, may be quite different, or they may vanish."]}, "run_times": {"this_property": ["HSE06 single point with band energies, 2 runs (24 atoms, 12 k-points, bands at 8 k-points, spin-polarised): 5.9 to 9.6 min each on 32 vCPUs.", "PBEsol+U single point, 2 runs (24 atoms, 4 k-points, spin-polarised): 31 to 54 s each on 4 vCPUs (Intel Xeon).", "PBEsol+U single point (24 atoms, 4 k-points, spin-polarised): 79 s on 16 vCPUs (Intel Xeon).", "PBEsol+U search for the lowest filling of the orbitals (24 atoms, 4 k-points, spin-polarised, light settings): 9.2 min on 4 vCPUs (Intel Xeon).", "r²SCAN+rVV10 single point with independent-particle optics, 2 runs (24 atoms, 72 k-points, spin-polarised): 47 s (1 k-point for the optics, 84 empty bands) and 88 min (160 empty bands, k·p interpolation between the k-points) on 16 vCPUs.", "Together these used 33 vCPU-hours."]}}